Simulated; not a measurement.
{"formula": "Mg2InNbN4", "space_group": "Pmn2_1", "property": "elastic stiffness", "method": {"name": "r²SCAN, from the stresses under strains of about 1% with the atoms relaxed, at 0 K", "program": "dft", "known_error": "In our tests of r²SCAN on semiconductors and insulators without moments, the bulk modulus was typically 6% from the measured one (167 crystals), and the shear modulus 4%, mostly too high (57)."}, "notes": ["The constants are the independent ones, in Voigt's notation, with x along a and y in the plane of a and b.", "The first three moduli are a polycrystal's, as Hill's means of Reuss's and Voigt's bounds, and they give the sound speeds and the Debye temperature. The hydrostatic bulk modulus is a single crystal's, in the limit of zero pressure. The minimum conductivity is Cahill's estimate of what vibrations alone would carry in the same solid fully disordered, at high temperature, and isn't the crystal's.", "An elastically stable crystal can still have unstable vibrations.", "The remaining notes are on the crystal's structure and ground state.", "The gap in r²SCAN is typically 20 to 30% too narrow, by our tests."], "values": {"bulk_modulus_GPa": 136, "shear_modulus_GPa": 58.7, "young_modulus_GPa": 154, "poisson_ratio": 0.31, "elastically_stable": true, "elastic_constants_GPa": {"C11": 232, "C12": 108, "C13": 101, "C22": 217, "C23": 92.1, "C33": 181, "C44": 60.5, "C55": 65.0, "C66": 59.6}, "density_g_per_cm3": 4.73, "hydrostatic_bulk_modulus_GPa": 134, "bulk_modulus_bounds_GPa": [134, 137], "shear_modulus_bounds_GPa": [58.4, 59.0], "universal_anisotropy_index": 0.07, "bulk_over_shear_modulus": 2.31, "young_moduli_along_x_y_z_GPa": [157, 152, 125], "linear_compressibilities_along_x_y_z_per_TPa": [1.77, 2.29, 3.38], "longitudinal_sound_speed_km_per_s": 6.72, "transverse_sound_speed_km_per_s": 3.52, "mean_sound_speed_km_per_s": 3.94, "debye_temperature_K": 490, "minimum_lattice_thermal_conductivity_W_per_m_K": 1.3}, "structure": {"cell": {"a": 6.859, "b": 5.931, "c": 5.389}, "sites": [["Mg", "4b", 0.2488, 0.1661, 0], ["In", "2a", 0, 0.3347, 0.4992], ["Nb", "2a", 0, 0.6707, 0.9949], ["N", "2a", 0, 0.3538, 0.0951], ["N", "2a", 0, 0.6785, 0.6355], ["N", "4b", 0.2335, 0.8289, 0.1095]], "relaxed_in": "r²SCAN", "starting_structure": "a calculated one from the Alexandria database"}, "ground_state": {"method": "r²SCAN", "program": "dft", "energy_above_hull_meV_per_atom": 34, "magnetic_order": "none"}, "run_times": {"this_property": ["r²SCAN relaxation in a fixed cell for the elastic constants, 6 runs (16 atoms, 96 k-points, 5 steps): 17 to 20 s each on 16 vCPUs (AMD EPYC), summing to 1.9 min."]}}